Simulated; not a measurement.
{"material": "PdBi", "family": "alloyed compounds of solder joints and wire bonds", "design": {"compound": "PdBi", "pad_additive": "none", "pad_percent": 50, "solder_additive": "none", "solder_percent": 10}, "formula": "PdBi", "started_from": "a measured structure of the plain compound (Bayliss, The Canadian Mineralogist 28, 751, 1990; Crystallography Open Database 9004224)", "space_group_of_that_start": "P6_3/mmc", "method": "r²SCAN, at 0 K, with the cell and atoms relaxed and without spin–orbit coupling", "check_against_measurements": {"summary": "For plain compounds the change of volume passed its check against diffraction, where differences between two missed by 1.6 percentage points (root mean square, 106 crystals), or 2.1 for those of Fe and Co (19). So did an additive's effect on it in alloys without Fe or Co, missing by 0.8 in 10 series. The heat was compared with calorimetry on 52 crystals, and on 11 additions, whose effects it missed by 3.7 kJ for each mole of atoms, against a bar of 2.5, and the energy above rivals is unchecked.", "properties": {"change of volume": {"bar": "missed, with an error in an additive's effect of 1.01 percentage points in alloys with Fe or Co, the only ones that missed, against a bar of 1 and 1.7 for predicting no change", "least_change_taken_as_resolved": "2.2 percentage points"}, "heat of reaction": {"bar": "missed, with an error in a change of 11 kJ for each mole of atoms, against a bar of 8 and 27 for predicting no change", "least_change_taken_as_resolved": "11.1 kJ/mol of atoms"}}}, "warnings": "The compound is in the lowest of the ordered structures that were tried, which isn't always the one that is known, and it may form only when hot or under pressure. Most measured compounds of Cu, Ni, Fe and Co give out more heat than is calculated, so a positive heat needn't mean that one doesn't form. The rivals are the elements and a list of binary compounds, calculated in the same way, with no solid solutions or ternary compounds. Phonons aren't tested.", "volume_change_on_forming_from_the_solid_elements_percent": -12.57, "heat_of_formation_kJ_per_mole_of_atoms": -29.49, "energy_above_its_rivals_kJ_per_mole_of_atoms": -7.37, "rivals_lowest_mixture_by_shares_of_the_atoms": {"Pd5Bi2": 0.437, "PdBi2": 0.563}, "largest_move_of_an_atom_on_relaxing_angstrom": 0.0, "largest_strain_of_the_cells_shape_percent": 0.1, "passes_the_test_of_stability": true, "test_of_stability": "On relaxing, no atom moves by over 0.6 Å and the cell's shape strains by at most 12%. The crystal also lies at most 5 kJ for each mole of atoms above its rivals, or, if the compound without additives already lies above its own rivals, at most 5 kJ more than that.", "volume_cubic_angstrom_per_atom": 22.635, "density_g_per_cm3": 11.569, "structure_before_relaxing": {"cell_angstrom": [[4.23, 0.0, 0.0], [-2.115, 3.6633, 0.0], [0.0, 0.0, 5.69]], "symbols": ["Pd", "Pd", "Bi", "Bi"], "fractional_positions": [[0.0, 0.0, 0.0], [0.0, 0.0, 0.5], [0.33333, 0.66667, 0.25], [0.66667, 0.33333, 0.75]]}, "structure_after_relaxing": {"cell_angstrom": [[4.2655, 0.0, 0.0], [-2.1327, 3.694, 0.0], [0.0, 0.0, 5.7462]], "symbols": ["Pd", "Pd", "Bi", "Bi"], "fractional_positions": [[0.0, 0.0, 0.0], [0.0, 0.0, 0.5], [0.33333, 0.66667, 0.25], [0.66667, 0.33333, 0.75]]}, "unused_percentage": "Where the design's additive is \"none\", nothing is added, and the percentage beside it has no effect.", "run_times": ["r²SCAN relaxation of the cell, 2 runs (4 atoms): 21 to 25 s each on 4 vCPUs (Intel Xeon).", "r²SCAN bands in the DFT code (4 atoms): 6 s on 16 vCPUs (AMD EPYC)."]}